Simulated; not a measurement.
{"formula": "MoRu3", "space_group": "Imm2", "property": "Mössbauer parameters", "of": {"nucleus": "99Ru"}, "method": {"name": "r²SCAN", "program": "dft", "known_error": "In our tests its isomer shifts missed 11 measured ones by 0.06 mm/s on average, of a range of 1.9."}, "notes": ["The parameters are for atoms at rest. Velocities are for the γ ray of 89.4 keV. The coupling is eQVzz, for the excited level's tabulated quadrupole moment Q of +231 mb (Stone, IAEA, INDC(NDS)-0833, 2021). A site's number counts its element's sites in the structure's order.", "The isomer shift is against Ru metal, from the density at the nucleus by a straight line that is fitted to the measured shifts of 11 sites. Four of those are complex ions, which we calculated in salts of our own choice. We haven't compared this nucleus's calculated couplings with measured ones."], "caution": "The crystal's structure or ground state is in some doubt; see the notes after the results.", "values": {"sites": {"Ru1": {"isomer_shift_mm_per_s": 0.07, "quadrupole_coupling_mm_per_s": 0.04, "Vzz_1e21_V_per_m2": 0.45, "asymmetry": 0.34, "Vzz_axis": "along a (towards a neighbouring Ru)"}, "Ru2": {"isomer_shift_mm_per_s": 0.04, "quadrupole_coupling_mm_per_s": -0.09, "Vzz_1e21_V_per_m2": -1.15, "asymmetry": 0.76, "Vzz_axis": "at 26° to its shortest bond (to Mo)"}}, "mean_isomer_shift_mm_per_s": 0.05}, "structure": {"cell": {"a": 2.733, "b": 8.647, "c": 4.731}, "sites": [["Mo", "2a", 0, 0, 0], ["Ru", "2b", 0, 0.5, 0.0032], ["Ru", "4d", 0, 0.2483, 0.6708]], "relaxed_in": "r²SCAN", "starting_structure": "a calculated one from the Alexandria database"}, "ground_state": {"method": "r²SCAN", "program": "dft", "energy_above_hull_meV_per_atom": 32, "magnetic_order": "none"}, "notes_on_the_results": {"notes": ["By Löwdin's projections, Ru1's d orbitals hold 7.22 electrons, and dxy + dx²−y² − (dxz + dyz)/2 − dz² is +0.01, with z along the axis of Vzz; Ru2's d orbitals hold 7.21 electrons, and dxy + dx²−y² − (dxz + dyz)/2 − dz² is −0.05, with z along the axis of Vzz. These counts move charge from anions to cations, so they compare only between sites with like neighbours, and to about 0.03 electron. A positive imbalance makes Vzz more positive, but uneven p orbitals, which aren't counted, often outweigh it.", "The remaining notes are on the crystal's structure and ground state.", "The crystal lies 32 meV per atom above another structure of this formula, one from the Materials Project in space group P6_3/mmc."]}, "run_times": {"this_property": ["r²SCAN single point with electric field gradients, 2 runs (4 atoms): 20 s (7,680 k-points) and 30 s (18,432 k-points) on 16 vCPUs (AMD EPYC).", "r²SCAN single point (4 atoms, 3,888 k-points): 44 s on 4 vCPUs (Intel Xeon).", "Together these used 16 vCPU-minutes."]}}